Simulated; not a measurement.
{"formula": "NaCa2SbO", "space_group": "P4/mmm", "property": "band gap", "method": {"name": "HSE06, without phonons or spin–orbit coupling, but for the values that name the coupling", "program": "dft", "known_error": "In our tests on 150 semiconductors to which it gave 1 to 4 eV, HSE06 missed the measured gap by 0.3 eV on average, and was up to about 1 eV too narrow in ionic ones."}, "notes": ["The change that spin–orbit coupling makes to the gap is from HSE06 made self-consistent with it.", "In our tests on 16 gaps under 4 eV, HSE06 with the coupling was 0.2 eV narrower than measured on average, and it can be 1 eV narrower in an ionic crystal."], "values": {"band_gap_eV": 1.35, "gap_type": "direct", "valence_top_at": "Γ", "conduction_bottom_at": "Γ", "least_direct_gap_eV": 1.35, "band_gap_with_spin_orbit_eV": 1.17, "least_direct_gap_with_spin_orbit_eV": 1.17}, "structure": {"cell": {"a": 4.77, "c": 4.652}, "sites": [["Na", "1a", 0, 0, 0], ["Ca", "2e", 0, 0.5, 0.5], ["Sb", "1c", 0.5, 0.5, 0], ["O", "1b", 0, 0, 0.5]], "relaxed_in": "r²SCAN", "starting_structure": "a calculated one from the Alexandria database"}, "ground_state": {"method": "r²SCAN", "program": "dft", "energy_above_hull_meV_per_atom": 36, "band_gap_eV": 1.04, "band_gap_with_spin_orbit_eV": 0.88, "magnetic_order": "none"}, "run_times": {"this_property": ["HSE06 single point with band energies (5 atoms, 128 k-points, bands at 2 k-points): 12 s on 16 vCPUs (Intel Xeon).", "HSE06 single point (5 atoms, 36 k-points): 6 s on 16 vCPUs (Intel Xeon).", "HSE06+SOC single point (5 atoms, 36 k-points): 19 s on 16 vCPUs (AMD EPYC).", "Together these used 9.9 vCPU-minutes."]}}